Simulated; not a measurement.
{"formula": "ScSbSe3", "space_group": "P2_1/m", "property": "point defect", "of": {"defect": "F on Se's site", "site": ["Se", "2e", 0.0876, 0.25, 0.8323]}, "method": {"name": "HSE06 supercell at one k-point, with the atoms held where r²SCAN+rVV10 left them after a search in PBEsol, and corrected for its size", "program": "VASP 6.6.1, with our DFT code for the band gap and the permittivities, and pydefect 0.10.1 for the correction", "known_error": "Twenty donors' levels were 0.13 eV from measured ones on average, but the eight deeper than 0.1 eV were 0.3 off and the worst 1.2."}, "notes": ["Charges from +1 to −1 were calculated, in a supercell of 50 atoms whose images lie 10.5 Å apart. There, at one mean-value k-point, away from Γ, VASP relaxed 13 defect structures with PBEsol, and then, with r²SCAN+rVV10, the best at each charge that the defect held. A relaxation stops, often at its first step in the second functional, once it is predicted to gain under 4 meV more in the first or 8 meV in the second, and that gain is counted. One that runs out of steps may have up to 50 meV left. The size correction (after Kumagai and Oba) uses a static permittivity of 8 to 26 by axis. Of three sites it is on the one that is lowest at a charge of +1, by 0.39 and 0.39 eV in PBEsol. Its other charges were started only there, and on another site its levels may differ.", "Only the nearest neighbours are listed, so longer bonds may be left out.", "The remaining notes are on the crystal's structure and ground state.", "Without spin–orbit coupling, a narrow gap in r²SCAN+rVV10 of a compound of Sb, Te, Hg or Tl can be too wide as well as too narrow."], "caution": "Some of these results are doubtful; see the notes after them.", "structure": {"cell": {"a": 7.007, "b": 3.888, "c": 9.657, "beta": 89.94}, "sites": [["Sc", "2e", 0.0688, 0.25, 0.326], ["Sb", "2e", 0.4195, 0.25, 0.7017], ["Se", "2e", 0.0876, 0.25, 0.8323], ["Se", "2e", 0.397, 0.25, 0.1587], ["Se", "2e", 0.7772, 0.25, 0.5095]], "relaxed_in": "r²SCAN+rVV10", "starting_structure": "a calculated one from the Alexandria database"}, "values": {"host_band_gap_eV": 1.13, "stable_charges": [1, 0, -1], "transition_levels": [{"charges": "+1/0", "above_valence_band_eV": 0.6, "below_conduction_band_eV": 0.53}, {"charges": "0/-1", "above_valence_band_eV": 1.13, "below_conduction_band_eV": 0.01}]}, "ground_state": {"method": "r²SCAN+rVV10", "program": "our DFT code", "energy_above_hull_meV_per_atom": 27, "magnetic_order": "none"}, "notes_on_the_results": {"notes": ["VASP then ran HSE06 on four of the defect's structures and on the perfect cell, with the atoms held. Those are the states that were stable in r²SCAN or might become so, and the hybrid hasn't tested any other charge. The valence-band top is the perfect cell's highest level, moved by r²SCAN's step from its k-point to the true top, and the gap of 1.1 eV is HSE06's by our DFT code. These values leave out spin–orbit coupling, which narrows the ground state's gap by 0.04 eV.", "As the Fermi level rises through the gap, the defect's charge goes from +1 to 0, then −1. (+1/0) lies 0.60 eV above the valence-band top and 0.53 eV below the conduction-band bottom. (0/−1) lies 1.13 eV above the valence-band top and 0.01 eV below the conduction-band bottom.", "Counting from the valence-band top, the study from r²SCAN+rVV10's energies, in the same gap, has (+1/0) at 0.43 eV; (0/−1) at 1.03 eV.", "At a charge of +1, it has 2 Sc at 2.08 Å, where Se had 1 Sb at 2.64 Å and 2 Sc at 2.71 Å (of which 1 Sb is now 3.23 Å away), and lies 0.9 Å off the site. At a charge of 0, with one unpaired electron and 73% of the atoms' spin on one Sb, it has 2 Sc at 2.08 Å, where Se had 1 Sb at 2.64 Å and 2 Sc at 2.71 Å (of which 1 Sb is now 3.12 Å away), and lies 1.0 Å off the site. At a charge of −1, it has 2 Sc at 2.06 Å, where Se had 1 Sb at 2.64 Å and 2 Sc at 2.71 Å (of which 1 Sb is now 3.41 Å away), and lies 1.2 Å off the site.", "The level (0/−1) lies so near the conduction-band bottom that the charge −1 may not be stable."]}, "run_times": {"this_property": ["Our DFT code, r²SCAN single point, 2 runs (10 atoms): 7 s (36 k-points) and 13 s (144 k-points) on 4 vCPUs (AMD EPYC).", "Our DFT code, r²SCAN single point with band energies (10 atoms, 96 k-points, bands at 139 k-points): 12 s on 16 vCPUs (AMD EPYC).", "Our DFT code, r²SCAN single point with band energies, 2 runs (10 atoms): 13 s (72 k-points, bands at 4 k-points) and 18 s (96 k-points, bands at 40 k-points) on 4 vCPUs (AMD EPYC).", "Our DFT code, HSE06 single point with band energies (10 atoms, 72 k-points, bands at 2 k-points): 2.9 min on 16 vCPUs (AMD EPYC).", "Our DFT code, r²SCAN DFPT Γ-point phonons, permittivity and Born charges with their ground state (10 atoms, 96 k-points, further k-points of its own for the field's response): 82 s on 16 vCPUs (AMD EPYC).", "pydefect, finite-size charge corrections, 20 runs: 2 to 4 s each on 4 vCPUs, summing to 46 s.", "Its runs, timed or not, include those on the perfect crystal, and the semilocal search for the defect's structures."]}}